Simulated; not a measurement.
{"property": "capture of carriers at a defect's level", "host": "silicon", "formula": "Si", "space_group": "Fd-3m", "defect": "an interstitial Os", "symbol": "Os_i", "level": "(+1/0)", "series": ["Capture at the levels of Os_i in silicon", "Capture at the (+1/0) level of Os_i in silicon, alone and with a neighbouring defect", "Capture at the (+1/0) level of interstitials in silicon", "Capture at the (+1/0) level of interstitial Os, in several hosts"], "method": "Every value is calculated by DFT, and not measured, in our plane-wave PAW DFT code. Each is under its method's name: the screened hybrid HSE06; DD-r²SCAN, which is r²SCAN with a share of 1/ε∞ = 0.089 of unscreened exact exchange; the middle-range hybrid HISS; or plain r²SCAN, whose gap is too narrow. The cell has 216 sites, on r²SCAN's lattice, with a shifted 2×2×2 k-mesh and smooth cutoffs centred on 330 eV (HSE06 and HISS) and 540 eV (DD-r²SCAN and r²SCAN). Each charge's start came from a search of many sites, shapes and spins in r²SCAN and HSE06. HSE06 relaxed those starts. To find two states that a downhill path joins, one charge's structure is then given the other charge and relaxed. Each method relaxed both states at those spins, and followed each along the line through the minima, with closed shells kept unpolarised. Lower electronic states were searched for at both minima's structures, and not at the other points. The points take a looser SCF tolerance than the default, which moved a test's energy by under 0.2 meV. Where the carrier leaves its orbital on the defect, the difference of the two curves is extended as a straight line. Levels have Kumagai and Oba's correction (Phys. Rev. B 89, 195205), and count from that method's own band edges. Cross-sections follow Alkauskas, Yan and Van de Walle (Phys. Rev. B 90, 075202), on each method's anharmonic curves. All take HSE06's electron–phonon coupling with the bands within 26 meV of the edge, uncorrected for the cell's charge, and a point charge's Sommerfeld factor at HSE06's harmonic mean mass. That analysis is by our own code. There is no spin–orbit coupling, dispersion term, vibrational entropy or narrowing of the gap by vibrations.", "lab_check": {"result": "This kind missed most of the marks that were set before it was compared with measurements. Only its levels passed. The figures are HSE06's, mostly for Si, Ge and GaN, and no gate oxide or silicon nitride was checked.", "levels": "Passed in HSE06 and DD-r²SCAN, and missed in the other two. 55 of 57 were found, and missed by 0.13 eV on average (10% of the gap), and by up to 0.67. DD-r²SCAN's missed by 0.13, HISS's by 0.18 and r²SCAN's by 0.28. Differences within a host missed by 0.14 eV, which is 90% of their mean size, though those over 0.2 eV had the right sign in 93% of pairs. The only three in oxides (Ga₂O₃ and ZnO) were all about 0.4 eV too shallow (34 to 71% of their depth). HSE06's gaps of GaN and AlN are 8% too narrow, and the other hybrids' 5 to 16% too wide. Oxides' gaps may be further off.", "relaxation_energies": "Missed. 20 were too large by 0.17 eV on average (53% of the measured mean), as an offset and not a factor, and the other hybrids' were larger still. In GaN about 0.07 eV of that comes from how the measured ones are defined. Changes within a host were good to 28%, and those over 0.1 eV had the right sign in 96% of pairs. Ten phonon energies were 37% too low, largely as they leave out the ions beyond the cell.", "light": "Missed. All 16 energies were too low, by 0.45 eV on average (17%; DD-r²SCAN's missed by 12% and HISS's by 11%) and by up to 1.3 in ZnO, though changes over 0.2 eV within a host all had the right sign. Ten widths in GaN were within 11% on average, but their order was unreliable.", "cross_sections": "Missed badly. 30 of 44 got a value. The 16 that release under three times their relaxation energy were off by a median factor of 10, and by up to 10⁵. The other 14 were off by a median factor of about 6,000, and by up to 10¹⁰ or more, nearly all too low, as were all 7 at attractive centres.", "barriers": "Missed. The cross-sections' own had a value for only 11, which missed by 0.02 eV on average, or as much as their size. Of the 16 classical barriers on the curves, 8 were under 0.1 eV, and the rest were 0.12 to 2.3 eV. So a high barrier or a small cross-section here doesn't show that the real capture is slow."}, "known_error": "A random sample, of 69 levels of 25 defects, was repeated in HSE06 in a cell about twice as large, at one k-point. In gaps over 2 eV the levels moved by 0.3% of the gap on average, the relaxation energies by 1.5% of their mean and the barriers by 5% of theirs. In narrower gaps those were 1.3%, 7% and 27%, the last mostly in a few cases. Cross-sections typically moved under twofold, but at worst by over 10⁵ (in Ge). By the later, fuller set of those repeats, about one in nine distances between the minima, and one in seven Huang–Rhys factors, moved by 10% or more. Searching 26 crossings in all coordinates changed their barriers by about 20% of their mean, and lowered 5 by over 0.1 eV. In a small cell, VASP's HSE06 repeated 172 sums of the two relaxation energies to 0.3% of their mean in the wider gaps, and to 0.5% in the narrower. In one more it ended in another electronic state, and was 55% higher. A barrier that rests on an extended curve is rough. Searching 47 defects again, with three times the random moves, found a state that was over 0.1 eV lower at 5 of their 154 stable charges (3%), all in oxides.", "definitions": "Q is the mass-weighted distance along the straight line from the higher charge's minimum (x = 0) to the lower's (x = 1). A charge's relaxation energy is its energy at the other's structure above its own minimum. Its phonon energy is from the cell's curvature along Q about that minimum, and its Huang–Rhys factor counts the phonons in its relaxation. A barrier on the curves is the least classical energy at which the two states meet, with the carrier at its band's edge. Tunnelling or a crossing off the line can make a real activation energy far lower, and a repulsive centre's field adds to it. Marcus's is (released − λ)²/4λ, for the mean relaxation energy λ, where the two are within twofold. A capture is inverted if it releases more than the final charge's relaxation energy. Light's energies are vertical ones, between the level and that band's edge. They're given where they lie in the gap and both charges keep the carrier on the defect, and don't show that it glows. A width is at half height, for a Gaussian. It takes one vibration along the line for all those in the cell, and so is narrower than they would give wherever soft and stiff ones both take part. A cross-section is for direct capture by many phonons alone, into one final structure, and is the coefficient over √(3kT/m), with the density-of-states mass. It leaves out capture through excited or hydrogen-like states, other vibrations, Auger capture and light, so a real one can be far larger. The carrier is taken to be in its band, though many oxides trap holes by themselves. A host's atom between the sites, with an empty site beside it, has sometimes just swung aside by about 1 Å, with its bonds whole. A small v is a vacancy.", "band_gap_eV": {"HSE06": 1.14, "DD-r²SCAN": 1.15, "HISS": 1.42, "r²SCAN": 0.77}, "level_above_valence_band_eV": {"HSE06": 0.35, "DD-r²SCAN": 0.29, "HISS": 0.5, "r²SCAN": 0.13}, "distance_between_the_minima_u½Å": {"HSE06": 0.63, "DD-r²SCAN": 0.58, "HISS": 0.69, "r²SCAN": 0.52}, "longest_move_of_an_atom_Å": {"HSE06": 0.03, "DD-r²SCAN": 0.03, "HISS": 0.04, "r²SCAN": 0.03}, "states": [{"charge": 1, "net_spin_μB": 1, "structure_in_HSE06": "One Os lies between the sites, with 10 Si at 2.45 to 2.75 Å.", "relaxation_energy_eV": {"HSE06": 0.02, "DD-r²SCAN": 0.02, "HISS": 0.03, "r²SCAN": 0.02}, "phonon_energy_meV": {"HSE06": 22, "DD-r²SCAN": 23, "HISS": 22, "r²SCAN": 23}, "Huang_Rhys_factor": {"HSE06": 1.0, "DD-r²SCAN": 0.93, "HISS": 1.3, "r²SCAN": 0.75}}, {"charge": 0, "net_spin_μB": 2, "structure_in_HSE06": "One Os lies between the sites, with 10 Si at 2.45 to 2.72 Å.", "relaxation_energy_eV": {"HSE06": 0.02, "DD-r²SCAN": 0.02, "HISS": 0.03, "r²SCAN": 0.02}, "phonon_energy_meV": {"HSE06": 22, "DD-r²SCAN": 23, "HISS": 22, "r²SCAN": 23}, "Huang_Rhys_factor": {"HSE06": 1.0, "DD-r²SCAN": 0.93, "HISS": 1.3, "r²SCAN": 0.75}}], "electron_capture": {"reaction": "Os_i(+1) + e⁻ → Os_i(0)", "centre": "attractive", "energy_released_eV": {"HSE06": 0.79, "DD-r²SCAN": 0.85, "HISS": 0.92, "r²SCAN": 0.64}, "barrier_on_the_curves_eV": {"HSE06": "over 2.5", "DD-r²SCAN": "over 2.5", "HISS": "over 2.5", "r²SCAN": "over 2.5"}, "Marcus's_barrier_eV": {"HSE06": "over 2.5", "DD-r²SCAN": "over 2.5", "HISS": "over 2.5", "r²SCAN": "over 2.5"}, "emitted_light_eV": {"HSE06": 0.77, "DD-r²SCAN": 0.83, "HISS": 0.89, "r²SCAN": 0.62}, "its_width_at_0_K_eV": {"HSE06": 0.05, "DD-r²SCAN": 0.05, "HISS": 0.06, "r²SCAN": 0.05}, "absorbed_light_that_frees_the_carrier_eV": {"HSE06": 0.81, "DD-r²SCAN": 0.87, "HISS": 0.94, "r²SCAN": 0.66}, "doubts_on_the_cross_section": "In HSE06 the capture releases over three times its relaxation energy, where one vibration gives far too little, and other routes usually take over. An attractive centre often captures much faster through its hydrogen-like states.", "direct_multiphonon_cross_section_at_300_K_cm²": {"HSE06": "under 1e-24", "DD-r²SCAN": "under 1e-24", "HISS": "under 1e-24", "r²SCAN": "under 1e-24"}, "in_HSE06": {"coupling_eV_per_u½Å": 0.0047, "coupling_taken_at": "Os_i(0)", "Sommerfeld_factor_at_300_K": 7.4}}, "hole_capture": {"reaction": "Os_i(0) + h⁺ → Os_i(+1)", "centre": "neutral", "energy_released_eV": {"HSE06": 0.35, "DD-r²SCAN": 0.29, "HISS": 0.5, "r²SCAN": 0.13}, "barrier_rests_on_an_extended_curve_in": "HSE06, DD-r²SCAN, HISS and r²SCAN", "barrier_on_the_curves_eV": {"HSE06": 1.26, "DD-r²SCAN": 0.92, "HISS": 2.13, "r²SCAN": 0.19}, "Marcus's_barrier_eV": {"HSE06": 1.18, "DD-r²SCAN": 0.89, "HISS": 2.04, "r²SCAN": 0.19}, "emitted_light_eV": {"HSE06": 0.33, "DD-r²SCAN": 0.27, "HISS": 0.48, "r²SCAN": 0.11}, "its_width_at_0_K_eV": {"HSE06": 0.05, "DD-r²SCAN": 0.05, "HISS": 0.06, "r²SCAN": 0.05}, "absorbed_light_that_frees_the_carrier_eV": {"HSE06": 0.37, "DD-r²SCAN": 0.32, "HISS": 0.53, "r²SCAN": 0.15}, "doubts_on_the_cross_section": "In HSE06 the capture releases over three times its relaxation energy, where one vibration gives far too little, and other routes usually take over. The coupling along the line is very weak, as it is where symmetry forbids it, so other vibrations, or a band just past the edge, may carry the capture.", "direct_multiphonon_cross_section_at_300_K_cm²": {"HSE06": "under 1e-24", "DD-r²SCAN": "under 1e-24", "HISS": "under 1e-24", "r²SCAN": 3.1e-20}, "in_HSE06": {"coupling_eV_per_u½Å": 0.0002, "coupling_taken_at": "Os_i(+1)", "Sommerfeld_factor_at_300_K": 1.0}}, "agreement_between_methods": {"the_level_lies": {"in the gap's lower half": "HSE06, DD-r²SCAN, HISS and r²SCAN"}, "the_lower_barrier_on_the_curves_is": {"the hole's": "HSE06, DD-r²SCAN, HISS and r²SCAN"}, "the_electron's_capture_is": {"inverted": "HSE06, DD-r²SCAN, HISS and r²SCAN"}, "the_hole's_capture_is": {"inverted": "HSE06, DD-r²SCAN, HISS and r²SCAN"}, "range_of_λ_among_the_hybrids_as_percent_of_its_mean": 28}, "atoms_in_HSE06": {"orbital_that_takes_the_carrier": "By Löwdin's projections at x = 0.5 and one k-point, which can make like atoms differ, it has 32% on Os1 (mostly d), 9% on Si4 (mostly p), 8% on Si3 (mostly p), 8% on Si1 (mostly p) and 8% on Si2 (mostly p), and 6% on the half of the atoms that is furthest from the defect.", "bonds_and_near_distances_that_change_most_Å_from_+1_to_0": ["Si10–Os1 2.750 → 2.715", "Si9–Os1 2.749 → 2.715", "Si5–Si12 2.365 → 2.355", "Si13–Si6 2.365 → 2.355", "Si6–Si11 2.365 → 2.355", "Si7–Si14 2.364 → 2.355"], "columns": "atom | place at x = 0, in Å from the defect's middle | move to x = 1, in Å | moments at x = 0 and 1, in μB", "nearest_atoms": ["Os1 | 0.00 0.00 0.00 | 0.00 0.00 0.00 | 0.45 0.86", "Si1 | 1.41 1.44 -1.41 | 0.01 -0.02 -0.01 | 0.06 0.12", "Si2 | -1.41 1.44 1.41 | -0.01 -0.02 0.01 | 0.06 0.12", "Si3 | 1.41 -1.44 1.41 | 0.01 0.02 0.01 | 0.06 0.12", "Si4 | -1.41 -1.44 -1.41 | -0.01 0.02 -0.01 | 0.06 0.12", "Si5 | 0.00 0.00 -2.71 | 0.00 0.00 -0.01 | 0.01 0.03", "Si6 | 0.00 0.00 2.71 | 0.00 0.00 0.01 | 0.01 0.03", "Si7 | 2.71 0.00 0.00 | 0.01 0.00 0.00 | 0.01 0.03", "Si8 | -2.71 0.00 0.00 | -0.01 0.00 0.00 | 0.01 0.03", "Si9 | 0.00 2.75 0.00 | 0.00 -0.03 0.00 | 0.03 0.03", "Si10 | 0.00 -2.75 0.00 | 0.00 0.03 0.00 | 0.03 0.03", "Si11 | 1.37 1.37 4.06 | -0.01 -0.01 0.01 | 0.00 0.01", "Si12 | 1.37 -1.37 -4.06 | -0.01 0.01 -0.01 | 0.00 0.01", "Si13 | -1.37 -1.37 4.06 | 0.01 0.01 0.01 | 0.00 0.01", "Si14 | 4.06 -1.37 -1.37 | 0.01 0.01 0.01 | 0.00 0.01"]}, "curves_in_HSE06": {"columns": "x | Q in u½Å | the cell's energy in eV above its own minimum, of Os_i(+1) | of Os_i(0). Brackets mark a point that the curve leaves out, as one charge's electrons are changing their state there or before it, and a dash one that wasn't obtained.", "points": ["-10.63 | -6.66 | 2.597 | 3.024", "-7.80 | -4.89 | 1.400 | 1.736", "-5.11 | -3.20 | 0.600 | 0.838", "-2.46 | -1.54 | 0.139 | 0.269", "0.00 | 0.00 | 0.000 | 0.023", "0.25 | 0.16 | 0.001 | 0.013", "0.50 | 0.31 | 0.006 | 0.006", "0.75 | 0.47 | 0.013 | 0.001", "1.00 | 0.63 | 0.023 | 0.000", "3.46 | 2.17 | (0.203) | 0.143", "6.03 | 3.78 | – | 0.613", "8.51 | 5.33 | – | 1.414", "11.04 | 6.91 | – | 2.615"]}, "host_crystal": {"primitive_cell_Å": ["0.0000 2.7221 -2.7221", "-2.7221 -2.7221 0.0000", "0.0000 2.7221 2.7221"], "supercell_matrix": [[-3, -6, -3], [-3, 0, 3], [-3, 0, -3]], "nearest_image_Å": 16.3, "means_over_directions_in_HSE06": {"optical_permittivity": 11.22, "static_permittivity": 11.2}, "masses_of_one_band_and_valley_in_HSE06": {"electron": {"density_of_states": 0.32, "harmonic_mean": 0.26}, "hole": {"density_of_states": 0.57, "harmonic_mean": 0.22}}}, "run_times": ["HSE06 relaxation and search for lower electronic states in our DFT code, 3 runs (217 atoms): 30 to 90 s each on one H200.", "HSE06 in our DFT code: both charges' relaxations, the points of both curves, and the searches for lower electronic states (217 atoms): 365 s on one H200.", "HSE06 relaxation of the perfect supercell, and band edges in the primitive cell, in our DFT code (216 atoms): 14 s on one H100.", "HSE06 electron–phonon couplings with the band edges in our DFT code (217 atoms): 342 s on one H200.", "DD-r²SCAN in our DFT code: both charges' relaxations, the points of both curves, and the searches for lower electronic states (217 atoms): 1,051 s on one H200.", "DD-r²SCAN relaxation of the perfect supercell, and band edges in the primitive cell, in our DFT code (216 atoms): 25 s on one H200.", "HISS in our DFT code: both charges' relaxations, the points of both curves, and the searches for lower electronic states (217 atoms): 440 s on one H200.", "HISS relaxation of the perfect supercell, and band edges in the primitive cell, in our DFT code (216 atoms): 37 s on one H200.", "r²SCAN in our DFT code: both charges' relaxations, the points of both curves, and the searches for lower electronic states (217 atoms): 7,935 s on 32 vCPUs (Intel Xeon).", "r²SCAN relaxation of the perfect supercell, and band edges in the primitive cell, in our DFT code (216 atoms): 52 s on 32 vCPUs (AMD EPYC)."]}